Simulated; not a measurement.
{"formula": "TaNbCrMn", "space_group": "F-43m", "property": "optical response and colour of a metal", "method": {"name": "r²SCAN", "program": "dft", "known_error": "In our tests on 21 metals, its reflectance near 633 nm missed the measured one by 4 percentage points in the median, but by 19 to 28 in copper, TiN and AuAl₂, and in an earlier test by 38 in VN."}, "notes": ["The spectrum is that of independent particles, without local fields or spin–orbit coupling. The free electrons' damping isn't calculated, but taken as 0.1 eV. The transitions between bands are smeared by 0.1 eV, and their lifetimes, which would smooth peaks and dips, are left out.", "A reflectance is a flat surface's at normal incidence, and the colour is that of its mirror reflection in daylight. They and ε are means over polarisations. The film is free-standing and has that mean ε, and the sunlight is AM1.5G. The sphere is far smaller than the wavelength, and a value for a range is a mean over photon energy.", "These are the figures of the magnetic order that is given, and can change much with that order. The plasma energy and colour can be far off if the moments are false.", "The lowest plasmon is taken as the first energy at which ε₁ rises through zero with an ε₂ under 2, or under 5 if that zero is sharp. The strongest peak of energy loss can lie far higher. Over 8 eV ε₁ often grazes zero, so the plasmon can be many eV wide, and another zero could have counted. Its energy hasn't been tested against measurement.", "The remaining notes are on the crystal's structure and ground state.", "r²SCAN puts the magnetic metals Cr, Fe and Co too low in energy beside many of their compounds, so one that has been made can seem unstable, most of all where that element is among its competing phases.", "r²SCAN can give a metal moments that are too large, or that the real one lacks, and can choose the wrong order."], "structure": {"cell": {"a": 6.14}, "sites": [["Ta", "4a", 0, 0, 0], ["Nb", "4b", 0.5, 0.5, 0.5], ["Cr", "4c", 0.25, 0.25, 0.25], ["Mn", "4d", 0.75, 0.75, 0.75]], "relaxed_in": "r²SCAN", "starting_structure": "a calculated one from the Alexandria database"}, "values": {"unscreened_plasma_energy_of_free_electrons_eV": 5.55, "lowest_plasmon_eV": 11.18, "interband_onset_eV": null, "reflectance_percent": {"450 nm": 60, "550 nm": 57, "633 nm": 56, "650 nm": 56}, "permittivity_at_633_nm": {"ε1": 12, "ε2": 30}, "interband_ε2": {"0.5 eV": 52, "0.75 eV": 24, "1 eV": 21, "1.25 eV": 19, "1.5 eV": 23, "2 eV": 30, "3 eV": 28, "5 eV": 18}, "colour_CIELAB": {"L*": 80, "a*": -1, "b*": -2, "C*": 2}, "sunlight_absorbed_by_an_opaque_piece_percent": 40, "daylight_through_a_10_nm_film_percent": 13, "absorption_of_a_small_sphere_in_water_um2_per_um3": {"400 to 700 nm": 7.9, "700 to 1350 nm": 4.8}, "mean_interband_ε2_from_800_to_2500_nm": 24}, "ground_state": {"method": "r²SCAN", "program": "dft", "energy_above_hull_meV_per_atom": 104, "magnetic_order": "ferromagnetic"}, "notes_on_the_results": {"notes": ["The mean ε₁ first rises through zero at 1.15 eV, but with an ε₂ of 20 that is too damped to count as a plasmon. The lowest zero that is sharp, or has little loss, is the plasmon at 11.18 eV.", "Up to 8 eV, the mean ε₂ of the transitions between bands has a local peak of 34 at 2.5 eV. It is already over 1 at 0.3 eV, the lowest energy that is looked at, so no onset is given. A clear window, in which it stays under 1 just above the plasmon, is looked for only where the plasmon lies under 5 eV.", "Between 0.5 and 5 eV, a small sphere of it in water absorbs with its most prominent peak at 1.15 eV, where its cross-section for each volume is 6.1 μm² per μm³ and ε is −0.36 + 20i. By 5 eV that cross-section has risen further, to 29. The sphere's plasmon needs ε₁ near −3.5 and a small ε₂."]}, "run_times": {"this_property": ["r²SCAN single point with independent-particle optics (4 atoms, 15×15×15 k-mesh, 67 bands, k·p interpolation between the k-points, spin-polarised): 2.5 min on 4 vCPUs (Intel Xeon)."]}}